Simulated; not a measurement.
{"formula": "LuBiO2", "space_group": "R-3m", "property": "Seebeck coefficient against doping and temperature", "of": {"carriers": "electrons"}, "method": {"name": "Boltzmann equation at a constant relaxation time, on HSE06's bands with spin–orbit coupling, as our own script fitted them to its levels and r²SCAN's", "program": "The DFT code and BoltzTraP2 26.3.1", "known_error": "In our tests on five undoped semimetals at 300 K, it had the wrong sign in two, and missed the measured coefficients by 8 to 79 μV/K, while it gave another, Fe₂VAl, a false gap of about 1 eV. In later tests with the DFT code on ScAs and WSi₂, whose bands overlap by over 1 eV, it had the right signs, and missed their small coefficients by up to 7 μV/K. Our only test on a doped crystal whose bands overlap by over 0.1 eV in r²SCAN was Cu₃SbSe₄, which is really a semiconductor, and there it missed measured coefficients by up to 370 μV/K."}, "notes": ["Each mass is that of one parabolic band with as many electrons and the same conductivity or Seebeck coefficient. Those are of the electrons alone, and count the undoped crystal's own among them. The Seebeck mass is null where no such band was found.", "While one sign of carrier conducts, the coefficient depends on how the relaxation time changes with energy, and not on its length. The second set of values has scattering in proportion to the density of states, which in doped crystals missed measurements by more, nearly always falling short, and sometimes had the wrong sign. Among undoped semimetals it had the measured sign in CoSi, NbP, NbAs, TaAs and ScAs, but on r²SCAN's bands not in Fe₂VAl.", "Doping only moves the Fermi level in the static crystal's bands, which is crude at 10²¹ per cm³. Phonon drag and polarons are left out, and whether the crystal can be so doped or so heated isn't calculated."], "caution": "Some of these results are doubtful; see the notes after them.", "structure": {"cell": {"a": 3.426, "c": 20.675}, "sites": [["Lu", "3a", 0, 0, 0], ["Bi", "3b", 0, 0, 0.5], ["O", "6c", 0, 0, 0.3846]], "relaxed_in": "r²SCAN", "starting_structure": "a calculated one from the Alexandria database"}, "values": {"net_doping_per_cm3": [1e+18, 1e+19, 1e+20, 1e+21], "seebeck_coefficient_microvolt_per_K": {"300 K": [0, 0, -3, -2], "600 K": [-1, -1, -1, -1], "900 K": [-2, -2, -2, -1]}, "seebeck_coefficient_with_scattering_by_density_of_states_microvolt_per_K": {"300 K": [1, 1, 1, 5], "600 K": [3, 3, 4, 9], "900 K": [6, 6, 6, 12]}, "seebeck_coefficient_by_axis_microvolt_per_K": {"a": {"300 K": [0, 0, -3, -2], "600 K": [-1, -1, -1, 0], "900 K": [-2, -2, -2, 0]}, "c": {"300 K": [-21, -23, -41, -101], "600 K": [-143, -144, -160, -151], "900 K": [-204, -205, -210, -179]}}, "conductivity_over_relaxation_time_1e18_per_ohm_m_s": {"300 K": [580, 580, 580, 600], "600 K": [580, 580, 580, 590], "900 K": [580, 580, 580, 590]}, "conductivity_over_relaxation_time_by_axis_1e18_per_ohm_m_s": {"a": {"300 K": [860, 860, 870, 900], "600 K": [880, 880, 880, 880], "900 K": [870, 870, 870, 880]}, "c": {"300 K": [0.58, 0.58, 0.6, 4.0], "600 K": [1.0, 1.0, 1.1, 5.1], "900 K": [1.9, 1.9, 2.1, 6.6]}}, "undoped_seebeck_coefficient_microvolt_per_K": {"300 K": 0, "600 K": -1, "900 K": -2}, "undoped_seebeck_coefficient_with_scattering_by_density_of_states_microvolt_per_K": {"300 K": 1, "600 K": 3, "900 K": 6}, "undoped_seebeck_coefficient_by_axis_microvolt_per_K": {"a": {"300 K": 0, "600 K": -1, "900 K": -2}, "c": {"300 K": -21, "600 K": -142, "900 K": -204}}, "undoped_conductivity_over_relaxation_time_1e18_per_ohm_m_s": {"300 K": 580, "600 K": 580, "900 K": 580}, "undoped_conductivity_over_relaxation_time_by_axis_1e18_per_ohm_m_s": {"a": {"300 K": 860, "600 K": 880, "900 K": 870}, "c": {"300 K": 0.58, "600 K": 1.0, "900 K": 1.9}}, "undoped_carriers_of_each_sign_per_cm3": {"300 K": 5.3e+21, "600 K": 5.3e+21, "900 K": 5.3e+21}, "fermi_level_above_the_conduction_band_bottom_eV": {"300 K": [1.92, 1.92, 1.94, 2.08], "600 K": [1.92, 1.92, 1.93, 2.07], "900 K": [1.92, 1.92, 1.93, 2.07]}, "conductivity_mass_in_electron_masses": {"300 K": [0.43, 0.43, 0.43, 0.43], "600 K": [0.42, 0.42, 0.42, 0.44], "900 K": [0.42, 0.42, 0.42, 0.44]}, "seebeck_mass_in_electron_masses": {"300 K": [null, null, 0.73, 0.51], "600 K": [0.33, 0.33, 0.33, 0.32], "900 K": [0.33, 0.33, 0.32, 0.31]}, "highest_power_factor_over_relaxation_time_1e10_W_per_m_K2_s": {"300 K": 0.88, "600 K": 0.088, "900 K": 0.21}, "doping_at_that_power_factor_per_cm3": {"300 K": 9e+20, "600 K": 7e+19, "900 K": 1e+17}, "seebeck_coefficient_at_that_power_factor_microvolt_per_K": {"300 K": -4, "600 K": -1, "900 K": -2}, "overlap_of_these_bands_eV": 3.43}, "ground_state": {"method": "r²SCAN", "program": "dft", "energy_above_hull_meV_per_atom": 114, "magnetic_order": "none"}, "notes_on_the_results": {"notes": ["The bands are r²SCAN's, corrected by a fit to HSE06's own levels at 62 k-points. Near the edges the fit misses a point that is left out of it by about 1 meV, on average.", "The bands have an overlap of 3.43 eV, against an overlap of 3.08 eV in r²SCAN with spin–orbit coupling. A narrow gap or an overlap can change much with the method, and these results with it.", "Within 0.3 eV of their bottom, the conduction bands have minima at a point near k = (0.33, 0.33, 0.1) (2 valleys). Here k is in the reciprocal axes of the conventional cell. Valleys with a barrier of under 15 meV between them count as one.", "BoltzTraP2 interpolated the bands from 738 k-points that symmetry leaves distinct, and misses further points in and around the overlap by about 4 meV.", "If the real crystal has a gap, even HSE06 may leave it too narrow or closed, since the structure was relaxed without one, which can move the bonds that set it.", "The undoped crystal's own electrons and holes change the coefficient by 10 μV/K or more up to 10²¹ per cm³ at 300 K, up to 10²¹ at 600 K and up to 10²¹ at 900 K, and the second set's often at heavier doping and lower temperature too. Those values hang on the overlap, and on giving electrons and holes the same relaxation time.", "The undoped values hang on the overlap, and the coefficient above all on the assumption that electrons and holes have the same relaxation time. At 600 and 900 K the two sets disagree even in its sign, so the bands alone don't settle it.", "The values without an axis are for grains of all orientations side by side. It can conduct under 5% as well along c as it does at best, so the coefficient there is of little use, and a few carriers of the other sign can set it.", "The highest power factor is sought among the dopings of 10¹⁷ to 10²¹ per cm³ that give the coefficient the carriers' own sign, and leave the Fermi level within 0.5 eV of the overlap. At 900 K it is still rising at one of those limits. At 300, 600 and 900 K its coefficient is under 100 μV/K in size, so the carriers' own conduction of heat would leave a poor thermoelectric."]}, "run_times": {"this_property": ["r²SCAN+SOC single point with band energies, 7 runs (4 atoms, 722 k-points): from 8 s (bands at 52 k-points) to 13 s (bands at 150 k-points) on 16 vCPUs (AMD EPYC), summing to 73 s.", "r²SCAN+SOC single point with band energies, 3 runs (4 atoms, 722 k-points): from 14 s (bands at 7 k-points) to 21 s (bands at 14 k-points) on 4 vCPUs (AMD EPYC), summing to 53 s.", "Gaussian-process model of a hybrid's correction to the bands, 3 runs: 1 s each on 4 vCPUs (Intel Xeon), summing to 3 s.", "HSE06+SOC single point with band energies, 2 runs (4 atoms, 100 k-points, light settings): 25 s (bands at 20 k-points) and 38 s (bands at 28 k-points) on 16 vCPUs (AMD EPYC).", "BoltzTraP2, band interpolation and Boltzmann transport (4 atoms, 7 bands, 738 irreducible k-points): 39 s on 4 vCPUs (Intel Xeon).", "BoltzTraP2, band interpolation and search for valleys (4 atoms, 7 bands, 738 irreducible k-points): 33 s on 4 vCPUs (Intel Xeon).", "Together these used 45 vCPU-minutes."]}}